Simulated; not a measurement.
{"formula": "C10H8Cl4O6Pb", "space_group": "C2/c", "property": "refractive index and optical absorption", "method": {"name": "r²SCAN+rVV10 by independent particles, moved to HSE06's gap, without excitons, local fields, phonons or spin–orbit coupling", "program": "dft", "known_error": "In our tests on 54 crystals with direct gaps over 1.2 eV, it missed the refractive index measured below the gap by 3% on average, while Abbe numbers were about a quarter too high, and absorption near the edge was often only half the measured."}, "notes": ["Local fields, which are strong in a molecule or a molecular ion, would lower the index most along its bonds, and can halve the birefringence, though they hardly changed a carbonate's. If p, d or f levels of Pb form a band edge, spin–orbit coupling mixes them, which can brighten a weak or forbidden transition, though not one that parity forbids, and can shrink the spread between polarisations.", "In our tests on five halides of Tl or Pb, HSE06's gap with the coupling was 0.4 to 1.0 eV narrower than the measured one.", "Coordinates of k are in the reciprocal axes of the conventional cell.", "The remaining notes are on the crystal's structure and ground state.", "The gap in r²SCAN+rVV10 is typically 20 to 30% too narrow, by our tests."], "caution": "Some of these results are doubtful; see the notes after them.", "structure": {"cell": {"a": 12.976, "b": 15.784, "c": 7.795, "beta": 96.84}, "sites": [["Pb", "4e", 0, 0.048, 0.25], ["H", "8f", 0.1599, 0.123, 0.5217], ["H", "8f", 0.1851, 0.4113, 0.5262], ["H", "8f", 0.1924, 0.318, 0.6547], ["H", "8f", 0.2306, 0.4174, 0.7499], ["C", "8f", 0.1323, 0.1012, 0.8732], ["C", "8f", 0.1434, 0.247, 1.0047], ["C", "8f", 0.1932, 0.1788, 0.9368], ["C", "8f", 0.1999, 0.3179, 0.0673], ["C", "8f", 0.2298, 0.3786, 0.6337], ["O", "8f", 0.1007, 0.0534, 0.9851], ["O", "8f", 0.1166, 0.0873, 0.7144], ["O", "8f", 0.1659, 0.1355, 0.4002], ["Cl", "8f", 0.0116, 0.243, 1.0107], ["Cl", "8f", 0.1372, 0.4038, 0.1435]], "relaxed_in": "r²SCAN+rVV10", "starting_structure": "a measured one from the Crystallography Open Database"}, "values": {"refractive_index_at_long_wavelengths": 1.73, "electronic_permittivity": 2.98, "refractive_index_at_589_nm": 1.76, "refractive_index_at_589_nm_by_polarisation": {"at 17° from c": 1.66, "along b": 1.78, "at 10° from a": 1.84}, "birefringence_at_long_wavelengths": 0.159, "birefringence_at_589_nm": 0.18, "abbe_number": 26, "onset_of_direct_absorption_at_1_per_μm_eV": 4.71, "onset_above_band_gap_eV": 0.04, "onset_of_direct_absorption_at_10_per_μm_eV": 4.85, "direct_absorption_at_589_nm_per_μm": 0, "efficiency_of_an_ideal_solar_cell_0.5_μm_thick_by_direct_absorption_percent": 0.0}, "ground_state": {"method": "r²SCAN+rVV10", "program": "dft", "energy_above_hull_meV_per_atom": 291, "magnetic_order": "none"}, "notes_on_the_results": {"notes": ["Every transition is moved up by 0.91 eV, which makes the least direct gap 4.68 eV, as in HSE06. That is also its band gap.", "The transition across r²SCAN+rVV10's least direct gap, at the zone-boundary point k = (0, 1, 0), is weak: its Kane energy 2|p|²/m is 0.16 eV, as a mean over polarisations. The first transition at that point whose mean Kane energy is 1 eV or more lies 0.28 eV higher.", "Some polarisation reaches 1 per μm at 4.68 eV, and at 4.86 eV all of them do, a spread of 0.18 eV. The first polarisation lies at 23° from c and the last at 41° from a, 78° apart.", "Up to 12 eV, the mean ε₂, smoothed by 0.1 eV, has peaks of 4.6 at 5.2 eV, 1.9 at 6.4 eV, 2.6 at 8.2 eV and 3.7 at 11.4 eV.", "Spin–orbit coupling, which is left out, narrows the least direct gap by 0.08 eV, and may move the onsets by as much.", "The onsets share the error of HSE06's gap. In our tests on crystals other than halides to which it gave 4 to 6 eV, HSE06 missed 14 measured band gaps by 0.4 eV on average, nearly always too narrow, and 28 edges of absorption by as much, either way.", "The remaining notes are on the crystal's structure and ground state.", "Its volume ends 5% smaller than in the measured structure from which it began."]}, "run_times": {"this_property": ["HSE06 single point with band energies (58 atoms, 8 k-points, bands at 3 k-points): 35 s on 32 vCPUs (AMD EPYC).", "r²SCAN+rVV10 single point with independent-particle optics (58 atoms, 24 k-points, 12-point k-mesh for the optics, 296 bands, k·p interpolation between the k-points): 50 s on 16 vCPUs (AMD EPYC).", "r²SCAN+rVV10 single point with independent-particle optics (58 atoms, 24 k-points, 1 k-point for the optics, 98 empty bands): 39 s on 16 vCPUs (AMD EPYC).", "Together these used 42 vCPU-minutes."]}}